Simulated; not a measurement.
{"material": "amorphous W₇₃Ni₂₇", "family": "amorphous metals", "design": {"base": "W", "second": "Ni", "second_percent": 27, "third": null, "third_percent": 0, "fourth": null, "fourth_percent": 0}, "nominal_atomic_percent": {"Ni": 27.0, "W": 73.0}, "method": "One cell of this glass, which learned potentials quenched from the melt and DFT then relaxed. One cell's values scatter about the glass's. So fast a quench leaves more disorder than a real glass has, and the composition may really crystallise or unmix. VASP then calculated the cells in r²SCAN at one k-point, without spin. A cell counts as relaxed if no force is over 0.15 eV/Å. For the moduli, our DFT code relaxed the atoms of this cell further, to a tolerance of 0.01 eV/Å, in r²SCAN at one k-point, at VASP's volume and with spin treated as in VASP. No atom moved by more than 0.02 Å. Our DFT code then relaxed the atoms again under each of six strains, at ±1%. A cell gives no moduli if an atom then moves by over 0.15 Å. One k-point is coarse for a metal, so a finer mesh could move the moduli either way. The moduli are Voigt's averages, an upper bound. Neighbours are counted within the mean of their solid-angle shells, and their means are over the atoms. The mean bond length averages each kind of bond's median. The formation energy is from the elements' crystals and molecules, whose runs had their own cutoff and k-meshes, with no correction.", "check_against_measurements": {"summary": "Against measurements on amorphous metals, this method's mean error, and its root-mean-square error in a change, were: density 3% high and 9% (31 cases); Young's modulus 9% low and 17% (58 cases, and 2 with no value). Over amorphous materials of all sorts, they were 1% high and 2% for 50 bond lengths, and 1% high and 13% for 53 coordination numbers. No formation energy or thermal conductivity was compared. Magnetisations were compared almost only for alloys rich in Fe, Co and Ni. The spins start parallel, so a dilute alloy can keep a moment here and really be no ferromagnet, as Co₄₅Y₅₅ did, with 0.12 T. Moduli for which DFT relaxed the atoms under strain, as here, weren't compared with measurements. In those that were, a learned potential proposed how the atoms shift, which relaxes them less fully, and so gives stiffer values. So this record's method is probably further below measured moduli, on average, than that comparison shows.", "properties": {"density": {"bar": "missed, with an error in a change of 9%, against a bar of 5.5% and 80% for predicting no change", "least_change_taken_as_resolved": "10%"}, "Young's modulus": {"bar": "unchecked", "least_change_taken_as_resolved": "22%"}}}, "atoms_in_the_cell": {"Ni": 27, "W": 73}, "density_g_per_cm3": 16.894, "youngs_modulus_gpa": 167.863, "mean_coordination": 12.48, "mean_bond_length_angstrom": 2.766, "formation_energy_ev_per_atom": 0.31, "bulk_modulus_gpa": 275.212, "shear_modulus_gpa": 60.022, "failures": [], "structure_from_the_learned_potential": {"cubic_cell_side_angstrom": 11.386, "positions_angstrom": {"Ni": [[0.999, 10.731, 10.001], [6.741, 2.875, 9.766], [8.573, 0.771, 7.167], [10.272, 11.334, 8.76], [4.176, 2.293, 3.562], [9.507, 7.626, 3.398], [1.412, 3.51, 11.36], [0.273, 4.19, 6.044], [4.504, 3.818, 5.821], [9.503, 9.997, 3.948], [6.296, 1.466, 2.41], [7.718, 5.917, 3.428], [3.41, 4.032, 1.704], [2.936, 5.307, 10.67], [9.61, 6.892, 0.094], [9.699, 4.521, 7.63], [5.135, 10.943, 1.683], [1.874, 10.742, 5.136], [7.93, 7.913, 1.355], [5.45, 4.96, 10.146], [1.7, 2.361, 2.565], [11.257, 6.429, 7.015], [5.497, 8.933, 4.919], [10.412, 6.442, 9.297], [7.711, 2.966, 7.526], [3.734, 7.511, 7.285], [0.681, 5.993, 11.023]], "W": [[3.888, 10.123, 6.775], [0.227, 7.34, 1.782], [9.182, 2.23, 5.192], [9.426, 2.505, 9.555], [2.596, 7.652, 0.287], [8.317, 9.624, 7.791], [1.372, 8.597, 6.538], [2.278, 2.914, 7.32], [4.68, 6.142, 0.913], [0.696, 1.844, 9.528], [5.761, 8.615, 0.51], [3.467, 10.278, 11.301], [8.696, 0.765, 2.937], [2.261, 5.788, 6.2], [7.134, 7.38, 9.973], [7.069, 9.728, 2.985], [7.625, 10.59, 5.423], [11.29, 0.397, 3.065], [10.979, 8.9, 8.263], [3.496, 2.991, 10.155], [3.403, 0.601, 9.061], [7.334, 5.47, 0.884], [10.702, 2.45, 1.28], [0.516, 6.412, 4.336], [6.423, 1.95, 5.156], [1.164, 9.904, 1.267], [4.998, 6.272, 5.384], [4.426, 7.326, 9.704], [3.655, 5.004, 8.259], [10.967, 3.493, 3.721], [5.406, 4.483, 3.319], [9.578, 5.47, 5.148], [5.732, 9.981, 9.512], [10.086, 8.33, 5.745], [2.655, 9.255, 8.964], [10.606, 10.97, 6.016], [1.504, 0.945, 0.455], [0.706, 4.423, 8.799], [2.672, 11.357, 2.94], [7.521, 7.516, 5.364], [6.023, 8.476, 7.38], [10.238, 4.443, 11.054], [5.053, 11.195, 4.274], [3.836, 1.65, 1.113], [3.137, 8.312, 4.782], [7.522, 10.864, 0.676], [8.671, 6.904, 7.64], [5.768, 3.434, 0.797], [7.215, 4.486, 5.586], [5.618, 0.919, 10.803], [1.678, 6.874, 8.88], [1.094, 4.857, 1.925], [5.174, 2.75, 7.938], [10.802, 2.135, 7.302], [5.842, 7.273, 2.982], [7.99, 3.477, 3.048], [9.804, 5.343, 2.224], [2.444, 3.955, 4.352], [1.34, 11.382, 7.519], [10.264, 0.163, 0.021], [0.131, 8.439, 10.729], [8.068, 4.924, 9.667], [6.192, 5.7, 7.713], [2.952, 6.303, 3.134], [7.86, 0.394, 9.583], [0.987, 1.733, 5.145], [8.953, 9.248, 10.323], [3.86, 8.947, 2.4], [9.827, 9.495, 1.599], [8.153, 2.275, 0.538], [0.516, 9.122, 3.827], [5.96, 0.289, 7.425], [3.663, 1.288, 5.939]]}}, "structure_relaxed_by_dft": {"cubic_cell_side_angstrom": 11.383, "positions_angstrom": {"Ni": [[1.016, 10.753, 10.006], [6.822, 3.011, 9.8], [8.532, 0.849, 7.001], [10.269, 0.017, 8.675], [4.008, 2.253, 3.652], [9.345, 7.674, 3.372], [1.265, 3.496, 11.337], [0.334, 4.239, 6.106], [4.517, 3.807, 5.878], [9.505, 10.109, 3.929], [6.115, 1.72, 2.553], [7.72, 5.818, 3.527], [3.364, 4.019, 1.779], [2.932, 5.298, 10.705], [9.686, 6.94, 0.156], [9.798, 4.584, 7.725], [5.322, 11.019, 1.639], [1.945, 10.697, 5.106], [7.888, 7.876, 1.236], [5.468, 5.005, 10.212], [1.66, 2.365, 2.583], [11.27, 6.476, 7.072], [5.46, 8.898, 4.938], [10.447, 6.502, 9.349], [7.714, 3.011, 7.569], [3.777, 7.511, 7.299], [0.688, 5.967, 11.065]], "W": [[3.848, 10.085, 6.775], [0.284, 7.33, 1.847], [9.315, 1.568, 4.671], [9.475, 2.601, 9.53], [2.611, 7.708, 0.298], [8.345, 9.723, 7.725], [1.362, 8.589, 6.534], [2.294, 2.889, 7.315], [4.587, 6.098, 0.979], [0.679, 1.823, 9.405], [5.6, 8.564, 0.55], [3.477, 10.324, 11.378], [8.31, 0.476, 2.565], [2.304, 5.774, 6.258], [7.14, 7.612, 9.974], [7.07, 9.49, 2.967], [7.606, 10.509, 5.365], [11.197, 0.404, 2.99], [11.024, 8.951, 8.27], [3.401, 2.99, 10.165], [3.443, 0.618, 8.995], [7.338, 5.48, 0.926], [10.534, 2.454, 1.475], [0.533, 6.46, 4.391], [6.475, 1.933, 5.184], [1.207, 9.952, 1.302], [5.033, 6.232, 5.394], [4.463, 7.259, 9.68], [3.686, 4.955, 8.307], [10.998, 3.497, 3.871], [5.42, 4.415, 3.337], [9.626, 5.477, 5.269], [5.627, 10.002, 9.467], [10.06, 8.32, 5.707], [2.701, 9.245, 8.993], [10.66, 10.95, 6.04], [1.408, 1.005, 0.45], [0.738, 4.439, 8.855], [2.743, 0.024, 2.932], [7.51, 7.507, 5.382], [6.079, 8.472, 7.365], [10.137, 4.501, 11.218], [5.187, 11.195, 4.215], [3.801, 1.668, 1.078], [3.123, 8.24, 4.821], [7.491, 10.545, 0.397], [8.695, 6.935, 7.666], [5.754, 3.466, 0.785], [7.293, 4.475, 5.662], [5.626, 0.962, 10.713], [1.73, 6.89, 8.918], [0.997, 4.792, 1.93], [5.198, 2.717, 8.018], [10.718, 2.182, 7.129], [5.84, 7.176, 3.014], [8.029, 3.379, 3.072], [9.799, 5.362, 2.374], [2.445, 4.03, 4.36], [1.376, 0.013, 7.501], [10.197, 0.236, 11.37], [0.213, 8.42, 10.777], [8.089, 5.089, 9.663], [6.19, 5.689, 7.741], [2.924, 6.362, 3.08], [7.887, 0.511, 9.445], [1.096, 1.723, 5.119], [9.123, 9.308, 10.151], [3.953, 9.012, 2.514], [9.849, 9.465, 1.563], [8.035, 2.108, 0.462], [0.44, 9.174, 3.796], [5.954, 0.247, 7.414], [3.732, 1.245, 5.965]]}}, "run_times": ["tight r²SCAN relaxation in our DFT code, 5 runs (100 atoms): 28 to 47 s each on 16 vCPUs (AMD EPYC, Intel Xeon).", "r²SCAN relaxations in our DFT code at a strain of each sign, 25 runs (100 atoms): 56 to 152 s each on 16 vCPUs (AMD EPYC, Intel Xeon)."]}